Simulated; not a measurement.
{"formula": "MgPd3Al2", "space_group": "P4/mmm", "property": "surface energy and work function", "of": {"face": "(1 0 3)", "termination": "Pd, with MgPdAl2 at 0.15 Å beneath it as cut"}, "method": {"name": "r²SCAN on a slab", "program": "dft", "known_error": "In our r²SCAN tests, work functions were 0.2 eV too low on average and up to 0.7 (37 faces of 16 crystals), and five elements' mean surface energies within 21% of measurement; compounds' are untested."}, "notes": ["The surface stress is rough: in our test on one face of a metal, it went from 0.8 to 1.9 N/m with the mesh and the thickness.", "The cut breaks 19.9 Pd–Al (2.58 to 2.66 Å), 12.4 Pd–Pd (2.99 to 3.04 Å), 9.9 Mg–Pd (2.81 Å), 5.0 Al–Al (3.04 Å) and 2.5 Mg–Mg (3.04 Å) bonds per nm², for the two new faces together.", "The slab is bare and stoichiometric. A learned potential (PET-OMat) chose its cut and starting positions, from which r²SCAN relaxed it. A reconstruction may have been missed, and no other thickness was tried."], "values": {"surface_energy_J_per_m2": 1.35, "work_function_eV": 4.62, "tensile_surface_stress_averaged_over_directions_N_per_m": 2.5, "outer_atoms_move_out_from_slab_middle_A": {"Pd": -0.18}}, "structure": {"cell": {"a": 3.039, "c": 9.612}, "sites": [["Mg", "1a", 0, 0, 0], ["Pd", "1d", 0.5, 0.5, 0.5], ["Pd", "2h", 0.5, 0.5, 0.189], ["Al", "2g", 0, 0, 0.3375]], "relaxed_in": "r²SCAN", "starting_structure": "a calculated one from the Alexandria database", "slab": {"atoms": 30, "thickness_A": 11.0, "surface_cell": {"a": 3.04, "b": 13.25, "gamma": 90.0}}}, "ground_state": {"method": "r²SCAN", "program": "dft", "energy_above_hull_meV_per_atom": 3, "magnetic_order": "none"}, "run_times": {"this_property": ["The learned potential PET-OMat, first guess at the structure, which DFT may not use (6 atoms): 8 s on 4 vCPUs (AMD EPYC).", "The learned potential PET-OMat, screening and relaxations of candidate slabs, 4 runs (at most 112 atoms): from 28 s (1 face) to 2.5 min (13 faces) on 16 vCPUs (AMD EPYC), summing to 4.4 min.", "r²SCAN relaxation in a fixed cell, 6 runs (cell with vacuum): from 22 s (12 atoms, 144 k-points, 4 steps) to 85 s (60 atoms, 24 k-points, 5 steps) on 16 vCPUs (Intel Xeon), summing to 5.5 min.", "r²SCAN single point, 8 runs: from 12 s (12 atoms, 1,134 k-points) to 2.4 min (30 atoms, 108 k-points, cell with vacuum) on 16 vCPUs (Intel Xeon), summing to 7.4 min.", "r²SCAN single point, 4 runs: from 19 s (6 atoms, 2,268 k-points) to 37 s (12 atoms, 324 k-points, cell with vacuum) on 4 vCPUs (Intel Xeon), summing to 2.0 min.", "Together these used 4.7 vCPU-hours.", "These runs were for 6 cuts of its faces together."]}}